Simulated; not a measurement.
{"film": "HfSi", "face": "HfSi(210)", "precursor": "HfBr4", "co_reactants": ["SiH3CH3"], "about": "A calculated cycle of thermal atomic layer deposition (ALD), in growth on one face of the film itself, so it says nothing of nucleation on another material. Its values are calculated, and use a measurement only where they say so. The precursor and the process may never have been tried, and volatility wasn't calculated. * marks an adsorbed species, (g) a gas and (s) a solid. Formulas show which atoms are joined, and no multiple bonds.", "caveat": "In rev-vdW-DF2's tests of this slab with Cl, CO and an adatom, a finer k-mesh than the energies' moved an energy of adsorption by up to 0.004 eV (0.2%), a wider cell (where the site was the same) by 0.009 eV (0.5%), and more held layers by 0.07 eV (4.1%), where the percentages are of those energies' mean size.", "series": ["Thermal ALD on HfSi(210) with SiH3CH3, in which the metal's precursor changes", "Thermal ALD on HfSi(210) from HfBr4, in which the co-reactant changes", "Thermal ALD from HfBr4 and SiH3CH3, in which the film or its face changes"], "conditions": "HfBr4 at 10 Pa for 2 s, then SiH3CH3 at 100 Pa for 10 s, each followed by 5 s in vacuum.", "method": {"slab": "The slab was cut from the crystal at rev-vdW-DF2's lattice (a = 6.878, b = 3.778, c = 5.234 Å), and is 6.0 Å thick, with its lowest 42% of atoms held and Si outermost. In rev-vdW-DF2 it had the lowest surface energy of 39 endings of 9 low-index faces that aren't polar, each in its smallest cell, at chemical potentials midway between those of the film's equilibria with its two neighbouring solids.", "dft": "Plane-wave PAW DFT in our DFT code. Each adsorbed fragment and each step was calculated alone on a slab about 11 to 14 Å wide. Learned potentials proposed poses and paths, and rev-vdW-DF2 gave the structures and the adsorbates' harmonic vibrations. r²SCAN+rVV10, optB88-vdW and RPBE are single points on those. optB88-vdW is close kin to rev-vdW-DF2, so their agreement shows little. RPBE has no dispersion, and can leave a molecule unbound on those structures, which acts as a false barrier to its landing, so its kinetics means little for bulky precursors.", "network": "The steps were listed by rule: the loss of each ligand, the scissions of small fragments, chosen transfers of H and of ligands, and the ways to volatile products. A step outside that list may be faster. A metal complex or silane that any of our cycles doses is taken only in the pose in which it lands, even where a step makes it on the face. Some have a form that is lower by 0.2 to about 2 eV, so such a step can be far too slow. No step here joins C* to C2*, which can matter. ", "rates": "Harmonic transition-state theory, on the adsorbates' own modes less a saddle's lowest, with those under 50 cm⁻¹ raised to that, and ideal gases with their full entropy. There's no tunnelling, and equivalent paths count once. Diffusion and a molecule's landing in its adsorbed state are assumed to have no barrier. An atom joins or leaves a solid, with no barrier, as a bare adatom. On a flat face a lone one usually lies well above the solid, so the last ligand may leave more easily at a real step or island. A metal atom can also do so with one of the face's O, as at a kink, and in a further run with one halogen. Either can give etching, which may or may not be real. Where DFT's layers of a compound film's own elements, or of Al or Zn, gather into islands, atoms also pass straight between those and the solids, which can speed etching as well as growth, though a step's values are a lone adatom's. Other atoms first have to leave theirs.", "simulation": "Our own mean-field rate equations, with 15 sites a nm² and nothing fitted to measurements, ran from the clean face for up to 100 cycles. Residues can go on building up for thousands, so even a growth that isn't marked as still changing may later fall, or stop. By-products never return, one with a metal, Si or B but no C or H leaves no faster than its vapour pressure in that functional allows (where it isn't also a reactant, and the calculated solids and 100 Pa of O2 can make it up; RPBE's is often many powers of ten above the others', and can give false etching), and the face keeps its structure. In a cycle, residues stay on top and block the face, and a solid that their chemical potentials favour is only noted. The precursor was also run by itself, on the steps that all its cycles on this face share, and once more with its metal's carbides, nitrides, oxides and phosphides free to grow and one atomic layer of the film within reach. Any carbon of its own can also become graphite, with no barrier, in a third such run, and in no other. In those three its own O, and its N except on a nitride, are crowded as its other fragments are. No other solid has a surface of its own, so the model can miss the growth of an oxide that ends a real window. The cycles ended sooner only where they repeated exactly, or were very slow to integrate. Any others are marked as still changing if their deposit varied by over 5% plus 0.005 atoms a nm² in the last 30, unless they swing. A swing's mean can depend on the time steps. The metal and each calculated compound of the film's two elements can grow, with no barrier to nucleation or to mixing, though a bare metal atom reaches a compound only through its pure solid, and one atomic layer of the earlier film can react in each cycle, or in the whole of a reactant's run by itself. Many windows rest on that depth. Si or B that nothing takes up stays adsorbed, so its dose limits itself by assumption. Bare foreign adatoms that are under 1e-20 a site name no solid, unless the face also holds islands of them, or bare carbon chains.", "crowding": "A fragment's binding weakens as in DFT's layers of it, or of one with the same two or more atoms other than H, and steeply beyond the densest, which a small cell can make too sharp for a large ligand. Any other, and NH3, is raised by the layer's spreading pressure times its van der Waals footprint, and if it's volatile by at most its binding. Any attraction in DFT's layers is left out, unless single atoms gather into islands. A gas with a calculated vapour pressure counts as volatile above 1e-4 Pa, a sharp switch that can itself start or stop the growth. Only this cycle's own layers lend their curves, so another cycle on this face may crowd the same fragment differently. A molecule that may lie on top of the layer takes almost no room, so one that evaporates slowly can pile up past a layer. A metal complex's saddle is raised as its reactants are, and any other by the mean of its two sides. There are no hydrogen bonds between unlike species, so NH3 and H2O are hindered too much. In 5678 of our rev-vdW-DF2 calculations of a fragment or a saddle in a layer of another, made after this rule was chosen, the mean rise was 0.52 eV, and 0.80 eV by this rule, whose mean error was 0.50 eV (77% of the rises' mean size). 40% of those layers were of O, CO, Cl or F, and 75% on pure metals. A full layer can jam, since a step's products need their whole size in it, which can give a false lack of growth. Growth can be very sensitive to those sizes: making one residue 7% smaller cut one cycle's a hundredfold, and giving fragments that differ only in H their own sizes, in place of one, moved some onsets by over 200 K, in several functionals alike. The model also assumes that H crowds only H, that bare metal atoms crowd only each other, that a co-reactant's own O, N, halogen, Si, B, Al or Zn species crowd only each other (but for O beside a halide or oxide precursor), and that all the rest crowd each other. In DFT's layers those groups do crowd each other. The assumption stands in for a real layer's defects and for reactions on top of it, so the groups' amounts can add up to more than a real face holds. One further run has a single group."}, "checks_against_measurements": ["This model missed our pass mark against published processes (70% of each outcome right, and temperatures within 50 K, better than guessing their median and 75% in order). So did an earlier version, whose cases guided its changes. It ran at its own doses, on flat faces, and is fitted to no case, but wasn't built blind to any. Growth counted, self-limited or not, at any temperature that the paper tried, unless one foreign solid stayed favoured. The figures are rev-vdW-DF2's. Its new cases are too few for a pass. Of 6 processes that grew the metal, it grew it in 3, but all of those are just old cases with one more dose. In 6 that grew an oxide or a nitride, it grew no metal, but nothing else either. For 7 precursors, its temperatures of decomposition were a mean 219 K from the published ones (42% of the absolute temperature; +162 K with its sign), or 120 K (23%; +40 K) if their carbon can become graphite, against 85 K for guessing their median. Many of the published ones are only upper bounds, and one is disputed. On the old cases, which are no test of the changes, it grew the metal in 19 of the 24 that did (RPBE in 4, and rev-vdW-DF2 in 2 if every adsorbate crowds every other), and wrongly in 3 of the 11 that didn't. It was off by 78 K (16%; +58 K) in 18 lowest reported temperatures of growth, against 47 K for guessing, and by 267 K (50%; +255 K) in 8 of decomposition, or 126 K (24%; +37 K) with graphite, against 86 K. Temperatures outside 50 to 650 °C count as those ends, and without graphite 9 of the 15 precursors didn't decompose below 650 °C. Most of the processes that grew the metal burn the ligands of Ru, Rh or Ir, and none confirms the model's growth from a chloride, or of a silicide or an aluminide.", "The model also missed our pass mark on published processes for Co, Cu, Ni, Pt, W and four nitrides, with no silicide or aluminide among them. They were listed beforehand, but the model was then changed after runs on closely related cycles, and a few weren't calculated. In rev-vdW-DF2 it grew the metal in 13 of 15 that did (7 if every adsorbate crowds every other, and 4 in RPBE), though two of those were only a Cu precursor's own decomposition. The count stayed at 13 until more of nitrogen's steps were added, which made it 14, but that came after these results had been seen, so the gain is no test. It grew the metal in just 2 of 12 more that had been set aside as poorer tests. It grew a conducting nitride in 2 of 10 that did, and only from 450 °C. Of 28 that gave an oxide, another nitride or nothing, it wrongly grew the conductor in 11 (4 with that crowding), and nothing in 14. With O₂ or O₃ as the only co-reactant, all 12 processes of Co, Cu, Ni and W really gave oxides, but it gave the metal in 7. It was off by a mean 122 K (23% of the absolute temperature; +89 K with its sign) in 11 lowest reported temperatures of growth, most of all on the nitrides, against 79 K for guessing their median. In 11 temperatures of decomposition, many only bounds and none on Cu or Ni, it was off by 264 K (51%; +264 K), or 135 K (26%; +84 K) with graphite, against 66 K. Those figures count as 650 °C the 2 that didn't grow below that, and the 7 that didn't decompose (1 with graphite).", "Against the tabulated enthalpies of 26 whole reactions of 12 precursors (halides, carbonyls and RuO₄), for each molecule of precursor, the mean absolute error was 1.57 eV (47% of the mean size) in rev-vdW-DF2, 1.59 (47%) in r²SCAN+rVV10, 1.94 (57%) in optB88-vdW and 1.76 (52%) in RPBE. Every one was too far uphill in every method, so the methods' spread doesn't show this error. VASP repeated three of them in all but RPBE, and was a further 0.05 to 0.36 eV uphill (2% to 13% of the error). In rev-vdW-DF2, 93 differences between them of over 0.3 eV (5.1 on average) were 15% off, and 95% had the right sign. So rev-vdW-DF2 missed our pass mark (0.5 eV and 15%). For 3 that burn two precursors' ligands, the mean absolute error was 5.53 eV (8.9% of the mean size) in rev-vdW-DF2, 4.46 (7.1%) in r²SCAN+rVV10, 5.67 (9.1%) in optB88-vdW and 4.88 (7.8%) in RPBE. So rev-vdW-DF2 missed our pass mark (the same).", "Against 15 barriers of small molecules on Ru, Rh, Ir and NiAl, derived from measurements (three are those of functionals that match molecular beams, one of them RPBE), the mean absolute error was 0.41 eV (46% of the mean size) in rev-vdW-DF2, 0.50 (55%) in r²SCAN+rVV10, 0.35 (39%) in optB88-vdW and 0.16 (18%) in RPBE. On average rev-vdW-DF2 put the 7 from the gas 0.56 eV (77%) too low, the 5 splittings on the surface 0.29 eV (31%) too low and the 3 recombinations 0.28 eV (22%) too high. In rev-vdW-DF2, 29 differences between them of over 0.2 eV (0.87 on average) were 58% off, and 86% had the right sign. So rev-vdW-DF2 missed our pass mark (0.2 eV and 25%, with differences under 50% off and 85% right in sign). RPBE met it. Trends between faces are barely tested. No measured case had a halogen, a precursor or a large ligand, or was on Mo or a silicide.", "Against 9 binding energies of H, O and small molecules on Ru, Rh and Ir, derived from measurements, the mean absolute error was 0.33 eV (29% of the mean size) in rev-vdW-DF2, 0.49 (43%) in r²SCAN+rVV10, 0.33 (29%) in optB88-vdW and 0.29 (25%) in RPBE. In rev-vdW-DF2, all of them were too strong. RPBE's error is mostly that of NH₃ and two alkanes, which it binds too weakly or not at all. In rev-vdW-DF2, 7 differences between them of over 0.2 eV (0.61 on average) were 25% off, and 100% had the right sign. So rev-vdW-DF2 missed our pass mark (0.2 eV and 25%, with differences under 50% off and 85% right in sign). Trends between faces are barely tested. No measured case had a halogen, a precursor or a large ligand, or was on Mo or a compound."], "this_network": {"fragments": 48, "steps": {"with a saddle": 69, "with no saddle on their lowest proposed path": 1, "with an estimated top": 2, "dropped, since a fragment of theirs falls apart by itself": 1, "left out for want of a value": 1}, "layers": 11, "left_out": ["SiBr* + H* → HBr* + Si*"]}, "how_steps_are_given": "Each functional's list is the reaction energy and the barrier (electronic, in eV), and log10 of the rate constant per second at 200, 300 and 400 °C. All are for the bare face, and count from reactants that lie apart, so crowding changes them. A rate is the constant times each reactant's coverage, and a landing's is for one site at its dose's pressure. The bonds and the prefactor are rev-vdW-DF2's, and the prefactor goes with the electronic barrier at 300 °C. The lists of fastest steps rank only scissions, chosen transfers and desorption, and not additions or most other reverse steps, which may be faster.", "cycle": {"simulation": "rev-vdW-DF2's at 400 °C", "outcome": "no growth of HfSi, with solid SiC favoured", "route": "A closed route for one unit of film, which doesn't run at any useful rate. It's pieced together from the commonest steps in any of that simulation's cycles, with a preference for taking up a co-reactant and for ordinary by-products.", "net": {"reaction": "HfBr4(g) + 3 SiH3CH3(g) → HfSi(s) + 2 SiBr2(g) + 3 H2(g) + 3 CH4(g)", "electronic energy, and free energy at 200, 300 and 400 °C with each gas at 1 bar, in eV": {"rev-vdW-DF2": [2.52, 0.29, -0.17, -0.62], "r²SCAN+rVV10": [3.25, 1.02, 0.57, 0.11], "optB88-vdW": [2.89, 0.66, 0.21, -0.25], "RPBE": [2.7, 0.47, 0.02, -0.44]}, "agreement": "The functionals disagree on the sign at 300 °C, where they differ by up to 0.74 eV, or 305% of its mean size."}, "doses": [{"dose": "HfBr4", "sum": "HfBr4(g) + 3 Si* → HfSi(s) + 2 SiBr2(g)", "steps": [{"step": "HfBr4(g) → HfBr4*", "rev-vdW-DF2": [-2.81, 0.0, 3.6, 3.5, 3.5], "r²SCAN+rVV10": [-2.97, 0.0, 3.6, 3.5, 3.5], "optB88-vdW": [-2.81, 0.0, 3.6, 3.5, 3.5], "RPBE": [-1.13, 0.0, 3.6, 3.5, 3.5]}, {"step": "HfBr4* → HfBr3* + Br*", "rev-vdW-DF2": [-0.04, 0.38, 8.6, 9.3, 9.8], "r²SCAN+rVV10": [-0.04, 0.45, 7.9, 8.7, 9.3], "optB88-vdW": [-0.05, 0.41, 8.3, 9.1, 9.6], "RPBE": [-0.16, 0.53, 7.0, 8.0, 8.7], "bonds_at_the_saddle": "Hf–Br 3.53 Å", "log10_prefactor": 12.7}, {"step": "HfBr3* → HfBr2* + Br*", "rev-vdW-DF2": [0.52, 0.6, 6.0, 7.1, 7.9], "r²SCAN+rVV10": [0.62, 0.71, 4.9, 6.2, 7.1], "optB88-vdW": [0.5, 0.62, 5.8, 6.9, 7.8], "RPBE": [0.38, 0.65, 5.5, 6.7, 7.6], "bonds_at_the_saddle": "Hf–Br 3.74 Å", "log10_prefactor": 12.4}, {"step": "HfBr2* → HfBr* + Br*", "rev-vdW-DF2": [1.03, 1.07, 1.2, 3.2, 4.6], "r²SCAN+rVV10": [1.19, 1.24, -0.5, 1.7, 3.4], "optB88-vdW": [1.0, 1.08, 1.1, 3.1, 4.5], "RPBE": [0.98, 1.18, 0.1, 2.3, 3.8], "bonds_at_the_saddle": "Hf–Br 3.52 Å", "log10_prefactor": 12.6}, {"step": "HfBr* → Hf* + Br*", "rev-vdW-DF2": [0.97, 0.98, 2.0, 3.8, 5.1], "r²SCAN+rVV10": [1.15, 1.15, 0.3, 2.4, 3.9], "optB88-vdW": [0.94, 0.98, 2.0, 3.8, 5.1], "RPBE": [0.96, 1.07, 1.1, 3.1, 4.5], "bonds_at_the_saddle": "Hf–Br 4.04 Å", "log10_prefactor": 12.4}, {"step": "Br* + Si* → SiBr*", "times": "2", "rev-vdW-DF2": [0.42, 0.52, 6.9, 7.8, 8.5], "r²SCAN+rVV10": [0.54, 0.66, 5.4, 6.6, 7.5], "optB88-vdW": [0.4, 0.52, 6.8, 7.8, 8.5], "RPBE": [0.5, 0.64, 5.6, 6.7, 7.6], "bonds_at_the_saddle": "Si–Br 2.85 Å", "log10_prefactor": 12.4}, {"step": "SiBr* + Br* → SiBr2*", "times": "2", "rev-vdW-DF2": [0.21, 0.31, 9.4, 10.0, 10.4], "r²SCAN+rVV10": [0.25, 0.4, 8.5, 9.2, 9.8], "optB88-vdW": [0.27, 0.34, 9.1, 9.7, 10.2], "RPBE": [0.34, 0.44, 8.0, 8.8, 9.4], "bonds_at_the_saddle": "Si–Br 3.16 Å", "log10_prefactor": 12.7}, {"step": "SiBr2* → SiBr2(g)", "times": "2", "rev-vdW-DF2": [2.9, 2.9, -13.1, -7.9, -4.3], "r²SCAN+rVV10": [3.08, 3.08, -15.1, -9.5, -5.7], "optB88-vdW": [2.86, 2.86, -12.8, -7.6, -4.1], "RPBE": [1.86, 1.86, -2.0, 1.2, 3.5], "log10_prefactor": 17.5}, {"step": "Hf* → Hf(s)", "reaction_energy_eV": {"rev-vdW-DF2": -1.46, "r²SCAN+rVV10": -1.71, "optB88-vdW": -1.49, "RPBE": -1.51}}, {"step": "Hf(s) + Si* → HfSi(s)", "reaction_energy_eV": {"rev-vdW-DF2": -1.74, "r²SCAN+rVV10": -1.95, "optB88-vdW": -1.7, "RPBE": -1.73}}]}, {"dose": "SiH3CH3", "sum": "3 SiH3CH3(g) → 3 H2(g) + 3 CH4(g) + 3 Si*", "steps": [{"step": "SiH3CH3(g) → SiH3CH3*", "times": "3", "rev-vdW-DF2": [-1.26, 0.0, 5.1, 5.0, 5.0], "r²SCAN+rVV10": [-1.35, 0.0, 5.1, 5.0, 5.0], "optB88-vdW": [-1.2, 0.0, 5.1, 5.0, 5.0], "RPBE": [-0.49, 0.0, 5.1, 5.0, 4.9]}, {"step": "SiH3CH3* → SiH2CH3* + H*", "times": "3", "rev-vdW-DF2": [-0.11, 0.19, 11.6, 11.9, 12.1], "r²SCAN+rVV10": [-0.12, 0.21, 11.4, 11.7, 11.9], "optB88-vdW": [-0.04, 0.21, 11.4, 11.7, 11.9], "RPBE": [-0.06, 0.2, 11.5, 11.8, 12.0], "bonds_at_the_saddle": "Si–H 1.87 Å", "log10_prefactor": 13.6}, {"step": "SiH2CH3* → SiHCH3* + H*", "times": "3", "rev-vdW-DF2": [0.12, 0.27, 10.8, 11.2, 11.6], "r²SCAN+rVV10": [0.17, 0.31, 10.4, 10.9, 11.3], "optB88-vdW": [0.13, 0.3, 10.5, 11.0, 11.3], "RPBE": [0.16, 0.3, 10.6, 11.0, 11.4], "bonds_at_the_saddle": "Si–H 2.00 Å", "log10_prefactor": 13.7}, {"step": "SiHCH3* → SiCH3* + H*", "times": "3", "rev-vdW-DF2": [0.52, 0.57, 8.2, 9.2, 9.9], "r²SCAN+rVV10": [0.55, 0.6, 7.9, 8.9, 9.6], "optB88-vdW": [0.6, 0.62, 7.6, 8.7, 9.4], "RPBE": [0.64, 0.64, 7.3, 8.5, 9.3], "bonds_at_the_saddle": "Si–H 2.17 Å", "log10_prefactor": 14.1}, {"step": "SiCH3* → CH3* + Si*", "times": "3", "rev-vdW-DF2": [0.18, 0.69, 5.4, 6.6, 7.5], "r²SCAN+rVV10": [0.19, 0.78, 4.5, 5.8, 6.8], "optB88-vdW": [0.23, 0.68, 5.5, 6.7, 7.5], "RPBE": [0.41, 0.76, 4.7, 6.0, 6.9], "bonds_at_the_saddle": "C–Si 2.55 Å", "log10_prefactor": 12.7}, {"step": "CH3* + H* → CH4*", "times": "3", "rev-vdW-DF2": [-0.56, 0.55, 8.2, 9.2, 10.0], "r²SCAN+rVV10": [-0.59, 0.57, 8.0, 9.0, 9.8], "optB88-vdW": [-0.64, 0.49, 8.8, 9.7, 10.4], "RPBE": [-0.9, 0.29, 10.9, 11.5, 11.9], "bonds_at_the_saddle": "C–H 1.72 Å", "log10_prefactor": 14.1}, {"step": "CH4* → CH4(g)", "times": "3", "rev-vdW-DF2": [0.3, 0.3, 11.5, 11.9, 12.1], "r²SCAN+rVV10": [0.36, 0.36, 10.8, 11.3, 11.6], "optB88-vdW": [0.32, 0.32, 11.3, 11.7, 12.0], "RPBE": [-0.07, 0.0, 13.0, 13.1, 13.1], "log10_prefactor": 14.5}, {"step": "2 H* → H2*", "times": "3", "rev-vdW-DF2": [0.09, 0.67, 6.5, 7.7, 8.6], "r²SCAN+rVV10": [0.1, 0.71, 6.1, 7.4, 8.3], "optB88-vdW": [0.05, 0.66, 6.6, 7.8, 8.6], "RPBE": [-0.03, 0.62, 7.1, 8.2, 9.0], "bonds_at_the_saddle": "H–H 1.29 Å", "log10_prefactor": 13.6}, {"step": "H2* → H2(g)", "times": "3", "rev-vdW-DF2": [0.38, 0.38, 11.0, 11.6, 11.9], "r²SCAN+rVV10": [0.44, 0.44, 10.4, 11.1, 11.5], "optB88-vdW": [0.37, 0.37, 11.2, 11.7, 12.1], "RPBE": [0.18, 0.18, 13.0, 13.1, 13.1], "log10_prefactor": 14.9}]}]}, "competing_reactions": {"fastest_steps_of_each_reactant_and_ligand": {"HfBr4*": [{"step": "HfBr4* → HfBr3* + Br*", "values": "as above"}, {"step": "HfBr4* + Si* → HfBr3* + SiBr*", "rev-vdW-DF2": [0.38, 1.0, 2.7], "r²SCAN+rVV10": [0.49, 1.42, -2.7, 0.0, 1.8], "optB88-vdW": [0.35, 1.33, -1.7, 0.8, 2.5], "RPBE": [0.34, 1.34, -1.8, 0.7, 2.4], "bonds_at_the_saddle": "Hf–Br 3.77 Å, Br–Si 2.33 Å", "log10_prefactor": 12.5}, {"step": "HfBr4* + SiH3* → HfBr3* + SiH3Br*", "rev-vdW-DF2": [0.3, -1.8, 0.8, 2.7], "r²SCAN+rVV10": [0.33, 1.44, -2.3, 0.4, 2.3], "optB88-vdW": [0.34, 1.35, 3.0], "RPBE": [0.27, 1.27, -0.5, 1.9, 3.6], "bonds_at_the_saddle": "Hf–Br 5.23 Å, Br–Si 2.42 Å", "log10_prefactor": 13.1}, {"step": "HfBr4* → HfBr4(g)", "rev-vdW-DF2": [2.81, 2.81, -11.3, -6.2, -2.8], "r²SCAN+rVV10": [2.97, 2.97, -13.0, -7.7, -4.0], "optB88-vdW": [2.81, 2.81, -11.3, -6.3, -2.8], "RPBE": [1.13, 1.13, 6.6, 8.5, 9.8], "log10_prefactor": 18.4}], "SiH3CH3*": [{"step": "SiH3CH3* → SiH2CH3* + H*", "values": "as above"}, {"step": "SiH3CH3* → SiH3CH3(g)", "rev-vdW-DF2": [1.26, 1.26, 3.7, 5.9, 7.5], "r²SCAN+rVV10": [1.35, 1.35, 2.7, 5.1, 6.8], "optB88-vdW": [1.2, 1.2, 4.3, 6.5, 7.9], "RPBE": [0.49, 0.49, 11.9, 12.7, 13.1], "log10_prefactor": 17.0}, {"step": "SiH3CH3* → SiH3* + CH3*", "rev-vdW-DF2": [0.5, 1.12, 1.0, 3.0, 4.4], "r²SCAN+rVV10": [0.51, 1.16, 0.5, 2.6, 4.1], "optB88-vdW": [0.6, 1.18, 0.3, 2.4, 3.9], "RPBE": [0.77, 1.29, -0.9, 1.5, 3.1], "bonds_at_the_saddle": "C–Si 2.12 Å", "log10_prefactor": 12.8}]}, "the_precursor_alone": {"about": "One dose and purge of the precursor on the clean face at 400 °C, in rev-vdW-DF2's simulation.", "left_on_each_nm2": {"Si*": 0.06}, "one_of_its_routes": "HfBr4(g) → HfBr3* + Br*", "steps": [{"step": "HfBr4(g) → HfBr4*", "values": "as above"}, {"step": "HfBr4* → HfBr3* + Br*", "values": "as above"}]}, "by_thermodynamics": {"about": "Each reactant's most favourable overall reaction by itself or with the film, whatever its rate, among the calculated solids and this network's gases, by rev-vdW-DF2's free energy at 300 °C.", "HfBr4": "none", "SiH3CH3": {"reaction": "3 HfSi(s) + SiH3CH3(g) → 2 HfSi2(s) + HfC(s) + 3 H2(g)", "electronic energy, and free energy at 200, 300 and 400 °C with each gas at 1 bar, in eV": {"rev-vdW-DF2": [-0.06, -1.36, -1.55, -1.76], "r²SCAN+rVV10": [0.24, -1.06, -1.26, -1.46], "optB88-vdW": [0.0, -1.49, -1.7], "RPBE": [0.7, -0.6, -0.8, -1.0]}}}, "decomposition_in_the_gas": {"method": "Single points in Gaussian bases in our DFT code, on PBE0-D3(BJ) structures, for the single steps that a search with the learned potential OrbMol-v2 found likeliest. Saddles have transition-state theory's rates, and bonds that break without one a ceiling, from rejoining at every collision. The rates are for 10 Pa of the vapour in 100 Pa of N2, and are forward ones alone, so less is lost where the products rejoin. Surfaces, chains and routes of several steps aren't counted, and can be far faster. Against 5 measured rates of silanes' and aluminium alkyls' eliminations at high pressure, the rates were off by a mean factor of 18.1 in ωB97M-V, 19.8 in PBE0-D3(BJ) and 86.0 in r²SCAN-D4. As free-energy barriers, in ωB97M-V, 8 differences between them of over 0.2 eV (0.68 on average) were 29% off, and 100% had the right sign. So ωB97M-V missed our pass mark (tenfold, with differences under 50% off and 85% right in sign). No transition metal's rate was checked, nor the slowing at low pressure. These rates aren't in the simulation.", "HfBr4": {"fastest_at_400_°C": "HfBr4 → HfBr3 + Br", "log10 of a ceiling on the calculated channels' forward rate per second at 200, 300 and 400 °C": {"ωB97M-V": [-29.3, -21.4, -16.1], "PBE0-D3(BJ)": [-30.2, -22.1, -16.7], "r²SCAN-D4": [-30.7, -22.6, -17.0], "ωB97M(2)": [-30.9, -22.7, -17.1], "CCSD(T)": [-30.8, -22.6, -17.1]}}, "SiH3CH3": {"fastest_at_400_°C": "SiH3CH3 → SiHCH3 + H2", "doubts": ["This molecule is one of the check's. At 915 °C and high pressure, ωB97M-V's rate for single molecules is 1.8 times too slow."], "log10 of the calculated channels' forward rate per second at 200, 300 and 400 °C": {"ωB97M-V": [-14.1, -9.2, -5.7], "PBE0-D3(BJ)": [-12.9, -8.2, -4.9], "r²SCAN-D4": [-12.6, -7.9, -4.7], "ωB97M(2)": [-15.1, -10.0, -6.4], "CCSD(T)": [-14.6, -9.5, -6.0]}}}}, "simulated_growth": {"about": "Simulated every 25 °C. Growth is the metal's atoms a nm² in the last cycle, and counts from 0.15. It's unlimited, as in chemical vapour deposition, if it's over 30 or if a dose of the precursor by itself still deposits over a quarter as much after 200 to 1,900 s of it, on the shared steps, which lack any traps or routes that this cycle's add. That deposit may then still be changing, by tenfold or more. What one reactant deposits otherwise is named at about that share, and etching is a net loss of the metal. Such rates assume an endless supply of gas. Self-limited growth needn't be saturated, since the cycle may clear the residues that stop a reactant by itself. A window is where growth is self-limited, the metal's share of the deposit is within 9 at.% of the film's, the precursor doesn't go on depositing with its residues, and no foreign solid is named. One is named only if it's favoured at the end of every dose (in unlimited growth, of the precursor's), among the elements and the incomplete set of compounds, nearly all binary, that were calculated. The face also has to hold over one atom a nm² of each of its foreign elements, even if only in whole ligands, so a solid may be favoured within a window too. Of several, the one that gains most for each of its atoms is named, though another may be more stable. Where the cycles swing, and no solid passes that test in all of them, one that passes it in over half of them is named. All four functionals put every checked deposition from a halide, a carbonyl or RuO4 too far uphill, by about half of its enthalpy's mean size, so a lack of growth, or etching, may be false even where they agree.", "rev-vdW-DF2": {"outcomes": {"50 to 625 °C": "no growth of HfSi, with solid SiC favoured", "650 °C": "no growth of HfSi, with solid C favoured"}, "°C": [100, 150, 200, 250, 300, 350, 400], "Hf in a cycle": [0, 0, 0, 0, 0, 0, 0], "Si in a cycle": [0, 0, 0, 0, 0, 0, 0], "Hf from the precursor alone": [0, 0, 0, 0, 0, 0, 0], "at_400_°C_where_the_cycles_give_no_growth": {"left_on_each_nm2": {"Si*": 15, "C2*": 4.0}}}, "r²SCAN+rVV10": {"outcomes": {"50 to 650 °C": "no growth of HfSi, with solid SiC favoured"}, "°C": [100, 150, 200, 250, 300, 350, 400], "Hf in a cycle": [0, 0, 0, 0, 0, 0, 0], "Si in a cycle": [0, 0, 0, 0, 0, 0, 0], "Hf from the precursor alone": [0, 0, 0, 0, 0, 0, 0], "still_changing_in_the_last_cycle": "50 °C", "at_400_°C_where_the_cycles_give_no_growth": {"left_on_each_nm2": {"Si*": 15, "C2*": 2.4, "HfBr3*": 0.52, "Br*": 0.52}, "most_limiting_step": "HfBr* → Hf* + Br*, in the dose and purge of SiH3CH3. Its barrier on the bare face is 1.15 eV. Made ten times faster both ways, it raises the growth a few cycles later from 2.6e-08 to 2.6e-07, the most of 24 tried that pile up no residue. Over the last 20 of 200 more cycles the mean growth is 2.6e-07 with that haste, and 2.6e-08 without. It makes a bare adatom, which real growth may not need."}}, "optB88-vdW": {"outcomes": {"50 to 100 °C": "no growth of HfSi", "125 to 600 °C": "no growth of HfSi, with solid SiC favoured", "625 to 650 °C": "no growth of HfSi, with solid C favoured"}, "°C": [100, 150, 200, 250, 300, 350, 400], "Hf in a cycle": [0, 0, 0, 0, 0, 0, 0], "Si in a cycle": [0, 0, 0, 0, 0, 0, 0], "Hf from the precursor alone": [0, 0, 0, 0, 0, 0, 0], "at_400_°C_where_the_cycles_give_no_growth": {"left_on_each_nm2": {"Si*": 15, "C2*": 2.2, "Br*": 0.51, "HfBr3*": 0.42}, "most_limiting_step": "HfBr* → Hf* + Br*, in the dose and purge of SiH3CH3. Its barrier on the bare face is 0.98 eV. Made ten times faster both ways, it raises the growth a few cycles later from 0.00025 to 0.0021, the most of 15 tried that pile up no residue. Over the last 20 of 200 more cycles the mean growth is 0.00054 with that haste, and 0.00019 without. It makes a bare adatom, which real growth may not need."}}, "RPBE": {"outcomes": {"50 to 75 °C": "no growth of HfSi, with solid SiC favoured", "100 to 650 °C": "no growth of HfSi"}, "°C": [100, 150, 200, 250, 300, 350, 400], "Hf in a cycle": [0, 0, 0, 0, 0, 0, 0], "Si in a cycle": [0, 0, 0, 0, 0, 0, 0], "Hf from the precursor alone": [0, 0, 0, 0, 0, 0, 0], "still_changing_in_the_last_cycle": "50 °C", "where_the_layer_swings_from_cycle_to_cycle_so_that_the_last_ones'_mean_is_given": "525 °C", "at_400_°C_where_the_cycles_give_no_growth": {"left_on_each_nm2": {"Si*": 15, "Br*": 0.89, "C2*": 0.13}, "most_limiting_step": "The face is still slowly filling with Br, of which the doses remove less than they bring."}}, "rev-vdW-DF2, if every adsorbate crowds every other": {"50 °C": "no growth of HfSi, with solid SiC favoured", "75 to 125 °C": "no growth of HfSi, with solid C favoured", "150 to 650 °C": "no growth of HfSi"}, "rev-vdW-DF2, if a metal atom can join or leave the film with one halogen, as at a kink": {"50 to 450 °C": "no growth of HfSi, with solid SiC favoured", "475 to 575 °C": "no growth of HfSi, with solid C favoured", "600 to 650 °C": "self-limited growth, off the film's composition, with solid C favoured"}}, "one_simulated_cycle": {"about": "Cycle 100 of rev-vdW-DF2's simulation at 400 °C, on each nm². Only the largest amounts are given.", "doses": [{"dose": "HfBr4", "gases_given_off_less_taken_up": {}, "left_after_its_purge": {"Si*": 15, "C2*": 4.0}, "change_in_solids": {}}, {"dose": "SiH3CH3", "gases_given_off_less_taken_up": {}, "left_after_its_purge": {"Si*": 15, "C2*": 4.0}, "change_in_solids": {}}]}, "simulated_window_up_to_400_°C": {"rev-vdW-DF2": "none", "r²SCAN+rVV10": "none", "optB88-vdW": "none", "RPBE": "none", "agreement": "No functional has one.", "rev-vdW-DF2, if every adsorbate crowds every other": "none", "rev-vdW-DF2, if the steps whose tops weren't found have no barrier": "none", "rev-vdW-DF2, if a metal atom can join or leave the film with one halogen, as at a kink": "none"}}